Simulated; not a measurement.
{"material": "amorphous Sn₄₄Si₂₉Zn₁₅In₁₂ oxide", "nominal_atomic_percent": {"In": 4.3, "O": 64.16, "Si": 10.39, "Sn": 15.77, "Zn": 5.38}, "how_its_cells_were_made": "The learned potential PET-MAD-S 1.6 cooled 6 melts of about 100 atoms (starting temperature 3700 to 3800 K) at 82 to 85 K/ps, with its pressure corrected to DFT's, to 45% of their starting temperature, and then to 300 K in a few ps. VASP, in r²SCAN+rVV10 without spin, then relaxed each glass's atoms and volume at 0 K. Springs kept the hot anions from pairing. So fast a quench leaves more disorder than a real glass has, and the composition may really crystallise or unmix.", "cell": "Number 3 of 6. One cell's values scatter about the glass's.", "atoms_in_the_cell": {"In": 4, "O": 63, "Si": 10, "Sn": 16, "Zn": 5}, "structure": {"method": "A learned potential's quench, last relaxed in r²SCAN+rVV10 by our DFT code.", "cubic_cell_side_angstrom": 10.592, "positions_angstrom": {"In": [[5.59, 4.64, 2.96], [8.82, 9.95, 2.09], [5.55, 2.28, 0.65], [6.66, 0.41, 5.36]], "O": [[1.43, 3.55, 1.08], [10.07, 6.84, 2.33], [2.98, 1.36, 5.79], [7.63, 3.1, 10.17], [0.09, 9.43, 1.3], [8.84, 10.45, 6.2], [2.34, 3.98, 6.25], [2.5, 8.8, 0.16], [2.47, 9.97, 2.88], [7.8, 0.55, 3.58], [7.25, 9.4, 10.51], [5.85, 6.44, 6.72], [4.23, 1.27, 2.06], [9.33, 3.67, 1.39], [9.59, 8.69, 9.52], [1.23, 6.12, 7.27], [5.11, 8.43, 9.2], [1.25, 10.17, 5.86], [5.25, 1.88, 4.78], [0.59, 0.26, 8.29], [3.84, 7.9, 6.25], [5.11, 8.91, 1.34], [1.28, 4.14, 8.83], [2.71, 1.82, 8.14], [1.28, 8.26, 8.55], [10.18, 2.29, 9.66], [1.08, 6.52, 10.53], [7.85, 3.77, 4.5], [6.74, 8.68, 5.3], [10.14, 2.0, 3.93], [0.6, 1.86, 6.52], [7.57, 8.53, 7.89], [6.28, 5.32, 9.02], [9.31, 5.64, 9.93], [8.77, 1.27, 1.21], [5.64, 3.62, 7.24], [5.65, 10.46, 7.12], [2.32, 2.43, 3.56], [3.61, 5.26, 8.11], [6.65, 6.99, 0.35], [5.22, 6.67, 3.55], [3.66, 4.34, 2.19], [8.33, 0.4, 8.93], [3.79, 6.57, 0.16], [4.54, 4.54, 4.81], [1.15, 4.57, 3.47], [7.72, 8.21, 2.63], [3.84, 3.12, 10.14], [1.9, 0.71, 0.12], [9.85, 7.41, 6.92], [7.91, 4.97, 6.95], [2.9, 10.03, 7.62], [1.34, 7.54, 4.89], [9.91, 9.25, 3.91], [5.74, 4.51, 0.76], [8.74, 6.76, 4.59], [10.11, 4.35, 5.79], [4.86, 0.53, 10.25], [4.99, 9.96, 4.14], [8.39, 2.43, 6.67], [6.55, 2.82, 2.39], [2.25, 7.19, 2.2], [7.72, 5.57, 2.3]], "Si": [[1.91, 0.71, 7.05], [8.15, 9.41, 9.15], [2.41, 7.2, 0.6], [8.54, 3.87, 5.94], [5.96, 8.35, 10.58], [9.03, 2.53, 0.2], [6.37, 5.07, 7.42], [2.24, 3.77, 2.5], [8.57, 6.78, 2.96], [2.12, 4.83, 7.66]], "Sn": [[7.53, 5.2, 0.17], [5.81, 8.44, 3.27], [3.62, 0.81, 3.91], [9.57, 1.32, 7.75], [3.53, 10.34, 1.01], [8.37, 2.46, 3.02], [5.57, 8.43, 7.23], [4.22, 3.05, 6.02], [1.87, 2.56, 9.89], [10.46, 6.83, 8.8], [0.81, 9.7, 9.96], [0.9, 3.15, 4.92], [0.98, 8.43, 3.03], [1.96, 8.44, 6.65], [8.64, 8.45, 5.82], [4.44, 4.99, 9.9]], "Zn": [[10.28, 0.31, 4.88], [0.04, 5.23, 1.16], [0.03, 6.21, 5.42], [4.34, 0.46, 8.44], [4.35, 6.33, 5.29]]}}, "density": {"method": "The volume that VASP's r²SCAN+rVV10 gave after the learned potential's quench.", "known_error": "It was 4% from the measured density (root mean square) in 45 oxide glasses and dense films.", "g_per_cm3": 5.55}, "thermal_conductivity": {"method": "Calculated by the harmonic theory of Allen and Feldman, in r²SCAN+rVV10 without spin, by our plane-wave PAW DFT code. That relaxed the cell's atoms again at its volume, to 0.003 eV/Å, and found its force constants by perturbation theory, at 500 eV and Γ. They were interpolated to 4×4×4 wavevectors, with the long-ranged forces of the Born charges. A mode's diffusivity sums its couplings to the others by the heat flux, and we gave that sum's delta function a Gaussian's standard deviation of 1.2 meV, which is four spacings of the lower half of the modes. The modes have Bose–Einstein statistics, and the structure is frozen at every temperature. Anharmonicity, the long free paths of sound waves, any electrons' heat and a film's interfaces are left out.", "known_error": "It usually reads low, and it failed its check on films. For about 55 bulk oxide glasses at room temperature, it gave a median 0.8 of the measured value, and 0.65 to 1.1 for eight in ten. About a quarter of those were measured as diffusivities, which we multiplied by our own heat capacities. For 19 oxide and nitride films the median was 0.8 too, but that range was 0.5 to 1.6, and it predicted the changes between one laboratory's films no better than assuming none. In–Zn and In–Ga–Zn oxides read 0.45 to 0.75, and no oxide of Hf or Zr could be checked. Other temperatures are nearly unchecked, and the cold values can be much lower still, as Si₃N₄'s was at 100 K.", "at_300_k_w_per_m_k": 0.75, "along_x_y_and_z_at_300_k_w_per_m_k": [0.704, 0.757, 0.789], "by_temperature_w_per_m_k": {"100 K": 0.423, "150 K": 0.559, "200 K": 0.647, "250 K": 0.708, "300 K": 0.75, "400 K": 0.804, "500 K": 0.834, "600 K": 0.853}}, "dielectric_response": {"method": "Perturbation theory in r²SCAN+rVV10 by our DFT code, on a shifted 2×2×2 mesh, with the ions' part from the harmonic modes at Γ. One soft mode can dominate that part in a cell.", "known_error": "These weren't themselves checked against measurements. In 356 oxide cells both constants were a median 2% above those of a method in VASP, whose static constant erred by about 25% against measured oxides. That one was 1.6 to 1.8 times too high for five of nine films with much La or Zr, and only 0.4 to 0.6 of the four highest measured constants, those of Nb₂O₅, SrTa₂O₆, LaLuO₃ and a bismuth borate.", "electronic_dielectric_constant": 3.74, "static_dielectric_constant": 13.9, "mean_born_charges_e": {"In": 3.37, "O": -1.97, "Si": 3.39, "Sn": 4.1, "Zn": 2.2}}, "run_times": ["r²SCAN+rVV10 relaxation, perturbation theory with a field and Allen–Feldman sums in our DFT code (98 atoms): 598 s on 16 vCPUs (AMD EPYC)."]}